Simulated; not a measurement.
{"formula": "LaCuSbO", "space_group": "P4/nmm", "property": "electric field gradients and quadrupole couplings", "method": {"name": "r²SCAN", "program": "dft", "known_error": "In our tests on 74 crystals, 83 quadrupole couplings of various elements lay typically 10% from the measured ones, and within 25% four times in five, though small ones can be far off."}, "notes": ["The gradients are for atoms at rest. Vzz is the tensor's principal value of largest size. A coupling is the size of eQVzz/h, for the isotope's tabulated quadrupole moment Q (Stone, IAEA, INDC(NDS)-0833, 2021).", "Spin–orbit coupling is left out, which can move the gradients at and beside Sb. In our tests it moved some heavy elements' by next to nothing, and Bi's in Bi₂Se₃ by over half."], "caution": "Some of these results are doubtful; see the notes after them.", "values": {"sites": {"La": {"Vzz_1e21_V_per_m2": 7.77, "asymmetry": 0.0, "isotope": "139La", "quadrupole_coupling_size_MHz": 38.7, "highest_NQR_line_MHz": 8.29}, "Cu": {"Vzz_1e21_V_per_m2": 0.87, "asymmetry": 0.0, "Vzz_axis": "along c", "isotope": "63Cu", "quadrupole_coupling_size_MHz": 4.63, "highest_NQR_line_MHz": 2.32}, "Sb": {"Vzz_1e21_V_per_m2": -20.6, "asymmetry": 0.0, "isotope": "121Sb", "quadrupole_coupling_size_MHz": 270, "highest_NQR_line_MHz": 81.0}, "O": {"Vzz_1e21_V_per_m2": 0.66, "asymmetry": 0.0, "isotope": "17O", "quadrupole_coupling_size_MHz": 0.408, "highest_NQR_line_MHz": 0.122}}}, "structure": {"origin_choice": 2, "cell": {"a": 4.084, "c": 9.853}, "sites": [["La", "2c", 0.25, 0.25, 0.3765], ["Cu", "2a", 0.75, 0.25, 0], ["Sb", "2c", 0.25, 0.25, 0.835], ["O", "2b", 0.75, 0.25, 0.5]], "relaxed_in": "r²SCAN", "starting_structure": "a calculated one, made by putting other elements into a structure from the Materials Project or the Crystallography Open Database and relaxing it with the learned potential PET-OMat"}, "ground_state": {"method": "r²SCAN", "program": "dft", "energy_above_hull_meV_per_atom": 17, "magnetic_order": "none"}, "notes_on_the_results": {"notes": ["At Cu, a coarser mesh of k-points changes the gradient by 8%.", "By Löwdin's projections, Cu's d orbitals hold 9.74 electrons, and dxy + dx²−y² − (dxz + dyz)/2 − dz² is +0.04, with z along the axis of Vzz. These counts move charge from anions to cations, so they compare only between sites with like neighbours, and to about 0.03 electron. A positive imbalance makes Vzz more positive, but uneven p orbitals, which aren't counted, often outweigh it.", "At La, Sb and O, a coarser mesh of k-points may change the gradient by up to a quarter, or by 0.04 × 10²¹ V/m² where it is small."]}, "run_times": {"this_property": ["r²SCAN single point with electric field gradients (8 atoms, 2,352 k-points): 17 s on 16 vCPUs (AMD EPYC).", "r²SCAN single point with electric field gradients (8 atoms, 1,152 k-points): 38 s on 4 vCPUs (AMD EPYC).", "r²SCAN single point (8 atoms, 576 k-points): 27 s on 4 vCPUs (AMD EPYC).", "Together these used 8.9 vCPU-minutes."]}}